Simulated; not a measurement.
{"formula": "C18H16BrS8", "space_group": "P-1", "property": "electric field gradients and quadrupole couplings", "method": {"name": "r²SCAN+rVV10", "program": "dft", "known_error": "In our tests on 74 crystals, 83 quadrupole couplings of various elements lay typically 10% from the measured ones, and within 25% four times in five, though small ones can be far off."}, "notes": ["The gradients are for atoms at rest. Vzz is the tensor's principal value of largest size. A coupling is the size of eQVzz/h, for the isotope's tabulated quadrupole moment Q (Stone, IAEA, INDC(NDS)-0833, 2021). A site's number counts its element's sites in the structure's order.", "Our tests had no ²H. Where water or a CH₃, NH₃ or NH₄ group turns, a measured coupling is an average, and can be far smaller."], "caution": "Some of these results are doubtful; see the notes after them.", "values": {"sites": {"C1": {"Vzz_1e21_V_per_m2": 1.28, "asymmetry": 0.41}, "C2": {"Vzz_1e21_V_per_m2": -2.07, "asymmetry": 0.34}, "C3": {"Vzz_1e21_V_per_m2": 1.55, "asymmetry": 0.87}, "C4": {"Vzz_1e21_V_per_m2": -2.71, "asymmetry": 0.03}, "C5": {"Vzz_1e21_V_per_m2": 2.26, "asymmetry": 0.08}, "C6": {"Vzz_1e21_V_per_m2": -2.16, "asymmetry": 0.32}, "C7": {"Vzz_1e21_V_per_m2": -2.53, "asymmetry": 0.23}, "C8": {"Vzz_1e21_V_per_m2": 2.14, "asymmetry": 0.03}, "C9": {"Vzz_1e21_V_per_m2": 1.36, "asymmetry": 0.43}, "H1": {"Vzz_1e21_V_per_m2": 2.69, "asymmetry": 0.01, "isotope": "2H", "quadrupole_coupling_size_MHz": 0.186, "highest_NQR_line_MHz": 0.14}, "H2": {"Vzz_1e21_V_per_m2": 2.72, "asymmetry": 0.02, "isotope": "2H", "quadrupole_coupling_size_MHz": 0.188, "highest_NQR_line_MHz": 0.142}, "H3": {"Vzz_1e21_V_per_m2": 2.73, "asymmetry": 0.04, "isotope": "2H", "quadrupole_coupling_size_MHz": 0.189, "highest_NQR_line_MHz": 0.144}, "H4": {"Vzz_1e21_V_per_m2": 2.75, "asymmetry": 0.03, "isotope": "2H", "quadrupole_coupling_size_MHz": 0.19, "highest_NQR_line_MHz": 0.144}, "H5": {"Vzz_1e21_V_per_m2": 2.55, "asymmetry": 0.08, "isotope": "2H", "quadrupole_coupling_size_MHz": 0.176, "highest_NQR_line_MHz": 0.136}, "H6": {"Vzz_1e21_V_per_m2": 2.74, "asymmetry": 0.07, "isotope": "2H", "quadrupole_coupling_size_MHz": 0.189, "highest_NQR_line_MHz": 0.145}, "H7": {"Vzz_1e21_V_per_m2": 2.64, "asymmetry": 0.02, "isotope": "2H", "quadrupole_coupling_size_MHz": 0.182, "highest_NQR_line_MHz": 0.138}, "H8": {"Vzz_1e21_V_per_m2": 2.71, "asymmetry": 0.03, "isotope": "2H", "quadrupole_coupling_size_MHz": 0.187, "highest_NQR_line_MHz": 0.142}, "S1": {"Vzz_1e21_V_per_m2": 18.8, "asymmetry": 0.89, "isotope": "33S", "quadrupole_coupling_size_MHz": 31.6, "highest_NQR_line_MHz": 17.7}, "S2": {"Vzz_1e21_V_per_m2": 18.9, "asymmetry": 0.84, "isotope": "33S", "quadrupole_coupling_size_MHz": 31.8, "highest_NQR_line_MHz": 17.7}, "S3": {"Vzz_1e21_V_per_m2": 19.1, "asymmetry": 0.81, "isotope": "33S", "quadrupole_coupling_size_MHz": 32.0, "highest_NQR_line_MHz": 17.6}, "S4": {"Vzz_1e21_V_per_m2": 19.2, "asymmetry": 0.98, "isotope": "33S", "quadrupole_coupling_size_MHz": 32.3, "highest_NQR_line_MHz": 18.5}, "Br": {"Vzz_1e21_V_per_m2": -1.75, "asymmetry": 0.91, "Vzz_axis": "along b", "isotope": "79Br", "quadrupole_coupling_size_MHz": 13.1, "highest_NQR_line_MHz": 7.38}}}, "structure": {"cell": {"a": 6.252, "b": 7.162, "c": 12.557, "alpha": 71.02, "beta": 83.92, "gamma": 71.89}, "sites": [["C", "2i", 0.0674, 0.3705, 0.1905], ["C", "2i", 0.2077, 0.3317, 0.2889], ["C", "2i", 0.2352, 0.3994, 0.09], ["C", "2i", 0.3599, 0.851, 0.2306], ["C", "2i", 0.4, 0.2586, 0.4738], ["C", "2i", 0.4187, 0.3394, 0.2599], ["C", "2i", 0.4298, 0.1409, 0.799], ["C", "2i", 0.4465, 0.2196, 0.5846], ["C", "2i", 0.4606, 0.391, 0.1361], ["H", "2i", 0.0019, 0.2408, 0.1992], ["H", "2i", 0.0777, 0.4917, 0.8193], ["H", "2i", 0.1667, 0.5476, 0.0265], ["H", "2i", 0.2606, 0.2772, 0.0518], ["H", "2i", 0.2306, 0.8775, 0.1711], ["H", "2i", 0.361, 0.1065, 0.8838], ["H", "2i", 0.3943, 0.7235, 0.8857], ["H", "2i", 0.5046, 0.4596, 0.8968], ["S", "2i", 0.1361, 0.2789, 0.4301], ["S", "2i", 0.2495, 0.1836, 0.6926], ["S", "2i", 0.2906, 0.8, 0.3714], ["S", "2i", 0.4001, 0.7061, 0.6334], ["Br", "1a", 0, 0, 0]], "relaxed_in": "r²SCAN+rVV10", "starting_structure": "a measured one from the Crystallography Open Database"}, "ground_state": {"method": "r²SCAN+rVV10", "program": "dft", "energy_above_hull_meV_per_atom": 186, "magnetic_order": "none"}, "notes_on_the_results": {"notes": ["By Löwdin's projections, Br's p orbital along the axis of Vzz holds 1.93 electrons, and the two across it 1.90 each on average. These counts move charge from anions to cations, so they compare only between sites with like neighbours, and to about 0.03 electron. In our tests an imbalance of under 0.2 electron followed the gradient poorly.", "At C1, C2, C3, C4, C5, C6, C7, C8, C9, H1, H2, H3, H4, H5, H6, H7, H8, S1, S2, S3 and S4, a coarser mesh of k-points may change the gradient by up to a quarter, or by 0.04 × 10²¹ V/m² where it is small.", "Where the asymmetry is near 1, Vzz's sign and axis say little.", "The remaining notes are on the crystal's structure and ground state.", "The ground state's Fermi level lies about 0.9 eV above a gap of about 0.8 eV, with 3 electrons between them for every 43 atoms, and about 0.2 eV below a gap of about 1.5 eV, with 1 hole between them for every 43 atoms. A functional without exact exchange, or a high symmetry, can spread out a carrier that the real crystal traps."]}, "run_times": {"this_property": ["r²SCAN+rVV10 single point with electric field gradients, 2 runs (43 atoms): 29 s (126 k-points) and 50 s (224 k-points) on 16 vCPUs (Intel Xeon).", "r²SCAN+rVV10 single point (43 atoms, 196 k-points): 74 s on 16 vCPUs (Intel Xeon).", "Together these used 41 vCPU-minutes."]}}